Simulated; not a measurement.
{"formula": "ScNiAs2", "space_group": "I4/mmm", "property": "electric field gradients and quadrupole couplings", "method": {"name": "r²SCAN", "program": "our DFT code", "known_error": "In our tests on 74 crystals, none a known magnet or with a U, 83 quadrupole couplings lay typically 10% from the measured ones, but small ones can be far off, and in four salts with nearly degenerate d orbitals Fe's Mössbauer splittings were mostly 1.6 to 3 times too large."}, "notes": ["The gradients are for atoms at rest. Vzz is the tensor's principal value of largest size. A coupling is the size of eQVzz/h, for the isotope's tabulated quadrupole moment Q (Stone, IAEA, INDC(NDS)-0833, 2021). A site's number counts its element's sites in the structure's order.", "The gradient at Ni is less sure than the known error says. In our repeats of gradients over 0.3 × 10²¹ V/m² that passed our other checks, our DFT code's and VASP's sizes differed by over a quarter at 17 of 48 sites of Ni and 12 of 44 of Ir, against 4% of all others.", "The gradients are those of the magnetic state, whose order, uneven filling of the orbitals or slight distortion can give a site a gradient or an asymmetry that the structure's symmetry forbids. Where it makes a site's atoms differ, the largest is given. An NQR line leaves out the hyperfine field of that order, which would split it.", "The remaining notes are on the crystal's structure and ground state.", "r²SCAN can give a metal moments that are too large, or that the real one lacks, and can choose the wrong order."], "caution": "Some of these results are doubtful; see the notes after them.", "structure": {"cell": {"a": 3.754, "c": 18.645}, "sites": [["Sc", "4e", 0, 0, 0.1206], ["Ni", "4d", 0, 0.5, 0.25], ["As", "4c", 0, 0.5, 0], ["As", "4e", 0, 0, 0.3295]], "relaxed_in": "r²SCAN", "starting_structure": "a calculated one from the Alexandria database"}, "values": {"sites": {"Sc": {"Vzz_1e21_V_per_m2": 0.24, "asymmetry": 0.0, "isotope": "45Sc", "quadrupole_coupling_size_MHz": 1.26, "highest_NQR_line_MHz": 0.271}, "Ni": {"Vzz_1e21_V_per_m2": -0.15, "asymmetry": 0.0, "isotope": "61Ni", "quadrupole_coupling_size_MHz": 0.578, "highest_NQR_line_MHz": 0.289}, "As1": {"Vzz_1e21_V_per_m2": -23.0, "asymmetry": 0.21, "Vzz_axis": "along c", "isotope": "75As", "quadrupole_coupling_size_MHz": 173, "highest_NQR_line_MHz": 87.2}, "As2": {"Vzz_1e21_V_per_m2": -1.1, "asymmetry": 0.0, "Vzz_axis": "along c", "isotope": "75As", "quadrupole_coupling_size_MHz": 8.24, "highest_NQR_line_MHz": 4.12}}}, "ground_state": {"method": "r²SCAN", "program": "our DFT code", "energy_above_hull_meV_per_atom": 140, "magnetic_order": "antiferromagnetic", "kind_of_order_is_decided_in_this_method": false}, "notes_on_the_results": {"notes": ["At As2, a coarser mesh of k-points changes the gradient by 7%.", "By Löwdin's projections, As1's p orbital along the axis of Vzz holds 1.45 electrons, and the two across it 1.04 each on average; As2's p orbital along the axis of Vzz holds 1.35 electrons, and the two across it 1.34 each on average. These counts move charge from anions to cations, so they compare only between sites with like neighbours, and to about 0.03 electron. In our tests such counts followed large changes of a gradient, but not always those of about 10%.", "At Sc and Ni, a coarser mesh of k-points may change the gradient by up to a quarter, or by 0.04 × 10²¹ V/m² where it is small.", "The remaining notes are on the crystal's structure and ground state.", "The magnetic order is undecided, since the lowest states are too close to rank with confidence."]}, "run_times": {"this_property": ["Our DFT code, r²SCAN single point with electric field gradients, 2 runs (16 atoms, spin-polarised): 75 s (507 k-points) and 1.7 min (864 k-points) on 16 vCPUs (Intel Xeon).", "Our DFT code, r²SCAN single point (16 atoms, 392 k-points, spin-polarised): 92 s on 16 vCPUs (Intel Xeon).", "Together these used 72 vCPU-minutes."]}}